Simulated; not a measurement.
{"formula": "WMoCr14", "space_group": "P4/mmm", "property": "magnetic ground state among collinear orders", "method": {"name": "r²SCAN", "program": "dft", "known_error": "On metals of V to Ni other than oxides and halides in our tests, it told rightly whether a magnet has a net moment or is an antiferromagnet in 82 of 96, made strong magnets' net moments 14% too large on average, and gave moments to 13 of 22 that have no magnetic order. Its competing phases and elements may have used any of our builds. Put on one zero, their energies agreed within 0.13 meV per atom in nine of ten, but about one magnetic run in fifty ended in another state."}, "notes": ["The moments are spins alone, and a site's is that within a sphere whose radius is about 0.4 of its atom's shortest bond.", "A label such as Cr1 counts that element's sites, in the structure's order.", "The values with spin–orbit coupling rest on a further run, with no atom moved and the spins started along c. All the others leave it out.", "The polarisation is averaged over about 0.1 eV.", "Moments that are too large can reverse the polarisation's sign, as they do in iron.", "r²SCAN puts the magnetic metals Cr, Fe and Co too low in energy beside many of their compounds, so one that has been made can seem unstable, most of all where that element is among its competing phases.", "In our tests r²SCAN made most magnetic metals' net moments too large, a few by over half. A weak moment can be several times too large, and even a large one may not be real.", "The magnetic orders were compared without spin–orbit coupling, which is strong on W, and can change which is lowest.", "r²SCAN's large moments on Cr made several metals' volumes over 5% too large in our tests."], "caution": "Some of these results are doubtful; see the notes after them.", "values": {"magnetic_order": "ferrimagnetic", "kind_of_order_is_decided_in_this_method": true, "net_moment_μB_per_formula_unit": 0.11, "magnetisation_T": 0.006, "site_moments_μB": {"W": -0.84, "Mo": -1.04, "Cr1": -2.53, "Cr2": -2.54, "Cr3": -2.45, "Cr4": -2.61, "Cr5": 2.22}, "spin_polarisation_at_fermi_level_percent": 5, "with_spin_orbit": {"sizes_of_spin_moments_μB": {"W": 0.83, "Mo": 1.03, "Cr": {"from": 2.21, "to": 2.6}}, "net_spin_moment_μB_per_formula_unit": 0.14}, "without_it_on_the_same_k_points": {"sizes_of_spin_moments_μB": {"W": 0.84, "Mo": 1.03, "Cr": {"from": 2.21, "to": 2.6}}, "net_spin_moment_μB_per_formula_unit": 0.12}, "list_of_orders": [{"order": "the ground state's order (spins opposed in all of the Cr2–Cr5 pairs at 2.58 Å)", "energy_meV_per_magnetic_atom": -356}, {"order": "spins opposed in 3/4 of the Cr2–Cr5 pairs at 2.58 Å (0.4 μB on Mo and 1.5 to 2.0 μB on Cr)", "energy_meV_per_magnetic_atom": -66}, {"order": "no moments", "energy_meV_per_magnetic_atom": 0}]}, "structure": {"cell": {"a": 5.96, "c": 5.958}, "sites": [["W", "1a", 0, 0, 0], ["Mo", "1c", 0.5, 0.5, 0], ["Cr", "1b", 0, 0, 0.5], ["Cr", "1d", 0.5, 0.5, 0.5], ["Cr", "2e", 0, 0.5, 0.5], ["Cr", "2f", 0, 0.5, 0], ["Cr", "8r", 0.2501, 0.2501, 0.2514]], "relaxed_in": "r²SCAN", "starting_structure": "a calculated one from the Alexandria database"}, "ground_state": {"method": "r²SCAN", "program": "dft", "energy_above_hull_meV_per_atom": 69}, "notes_on_the_results": {"notes": ["By their coarse meshes of k-points, the list's energies can be several meV off.", "Spins are opposed in all of the Cr2–Cr5 pairs at 2.58 Å and in all of the Cr1–Cr5 pairs at 2.58 Å.", "This is the lowest state found from 107 collinear starts. The list's distances and energies, per Cr, are from rougher runs with fewer k-points, on one structure close to the final one. With the two compared states relaxed and with the full k-points, this state lies 239 meV per Cr below the state without moments."]}}